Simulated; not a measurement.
{"formula": "HfTiTa2B4", "space_group": "Pmm2", "property": "optical response and colour of a metal", "method": {"name": "r²SCAN", "program": "dft", "known_error": "In our tests on 21 metals, its reflectance near 633 nm missed the measured one by 4 percentage points in the median, but by 19 to 28 in copper, TiN and AuAl₂, and in an earlier test by 38 in VN."}, "notes": ["The spectrum is that of independent particles, without local fields or spin–orbit coupling. The free electrons' damping isn't calculated, but taken as 0.1 eV. The transitions between bands are smeared by 0.1 eV, and their lifetimes, which would smooth peaks and dips, are left out.", "A reflectance is a flat surface's at normal incidence, and the colour is that of its mirror reflection in daylight. They and ε are means over polarisations. The film is free-standing and has that mean ε, and the sunlight is AM1.5G. The sphere is far smaller than the wavelength, and a value for a range is a mean over photon energy.", "The lowest plasmon is taken as the first energy at which ε₁ rises through zero with an ε₂ under 2, or under 5 if that zero is sharp. The strongest peak of energy loss can lie far higher. Over 8 eV ε₁ often grazes zero, so the plasmon can be many eV wide, and another zero could have counted. Its energy hasn't been tested against measurement."], "values": {"unscreened_plasma_energy_of_free_electrons_eV": 4.13, "least_unscreened_plasma_energy_over_polarisations_eV": 2.85, "polarisation_of_plasmon_and_onset": "along a", "lowest_plasmon_eV": 21.99, "interband_onset_eV": null, "reflectance_percent": {"450 nm": 44, "550 nm": 45, "633 nm": 50, "650 nm": 51}, "permittivity_at_633_nm": {"ε1": 4.1, "ε2": 18}, "interband_ε2": {"0.5 eV": 39, "0.75 eV": 29, "1 eV": 19, "1.25 eV": 19, "1.5 eV": 21, "2 eV": 17, "3 eV": 15, "5 eV": 11}, "colour_CIELAB": {"L*": 73, "a*": 3, "b*": 2, "C*": 4}, "sunlight_absorbed_by_an_opaque_piece_percent": 47, "daylight_through_a_10_nm_film_percent": 27, "width_of_hyperbolic_range_eV": 0.0, "absorption_of_a_small_sphere_in_water_um2_per_um3": {"400 to 700 nm": 13, "700 to 1350 nm": 5.3}, "mean_interband_ε2_from_800_to_2500_nm": 24}, "structure": {"cell": {"a": 3.127, "b": 3.328, "c": 8.808}, "sites": [["Hf", "1a", 0, 0, 0], ["Ti", "1d", 0.5, 0.5, 0.2121], ["Ta", "1b", 0, 0.5, 0.4922], ["Ta", "1c", 0.5, 0, 0.7025], ["B", "1a", 0, 0, 0.2932], ["B", "1b", 0, 0.5, 0.7867], ["B", "1c", 0.5, 0, 0.4083], ["B", "1d", 0.5, 0.5, 0.8998]], "relaxed_in": "r²SCAN", "starting_structure": "a calculated one, made by putting other elements into a structure from the Materials Project or the Crystallography Open Database and relaxing it with the learned potential PET-OMat"}, "ground_state": {"method": "r²SCAN", "program": "dft", "energy_above_hull_meV_per_atom": 27, "magnetic_order": "none"}, "notes_on_the_results": {"notes": ["The free electrons' plasma energy is 4.13 eV (5.7 along a, 3.2 along b and 2.8 along c). The plasmon is given for light polarised along a, where the crystal conducts best. That polarisation's ε₁ first rises through zero at 2.12 eV, but with an ε₂ of 11 that is too damped to count as a plasmon. The lowest zero that is sharp, or has little loss, is the plasmon at 21.99 eV.", "For light polarised along a, the ε₂ of the transitions between bands is already over 1 at 0.3 eV, the lowest energy that is looked at, so no onset is given. A clear window, in which it stays under 1 just above the plasmon, is looked for only where the plasmon lies under 5 eV.", "At 633 nm, by axis, ε is −1.9 + 12i along a, 8.1 + 21i along b and 6.2 + 21i along c. Depending on the polarisation, it reflects 48% along a, 50% along b and 51% along c, a contrast of 3 points.", "The absorption of a small sphere of it in water has no strong, clear peak between 0.5 and 5 eV, but rises to 41 μm² per μm³ by 5 eV. The sphere's plasmon needs ε₁ near −3.5 and a small ε₂.", "From 0.68 eV to 2.11 eV, ε₁ is negative for one polarisation and positive for another, and that is the widest of several such stretches. But to count as hyperbolic it has to be larger in size than ε₂ in both, and no such range is 0.05 eV wide. Within that stretch it comes nearest at 1.20 eV, where ε is −15 + 18i along a, 15 + 22i along b and 12 + 20i along c."]}, "run_times": {"this_property": ["r²SCAN single point with independent-particle optics (8 atoms, 660 k-points, 330-point k-mesh for the optics, 90 bands, k·p interpolation between the k-points): 93 s on 4 vCPUs (AMD EPYC)."]}}